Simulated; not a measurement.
{"formula": "Ca3Mg2Zn7", "space_group": "R-3m", "property": "electric field gradients and quadrupole couplings", "method": {"name": "r²SCAN", "program": "dft", "known_error": "In our tests on 74 crystals, 83 quadrupole couplings of various elements lay typically 10% from the measured ones, and within 25% four times in five, though small ones can be far off."}, "notes": ["The gradients are for atoms at rest. Vzz is the tensor's principal value of largest size. A coupling is the size of eQVzz/h, for the isotope's tabulated quadrupole moment Q (Stone, IAEA, INDC(NDS)-0833, 2021). A site's number counts its element's sites in the structure's order."], "caution": "Some of these results are doubtful; see the notes after them.", "structure": {"cell": {"a": 5.577, "c": 26.305}, "sites": [["Ca", "3a", 0, 0, 0], ["Ca", "6c", 0, 0, 0.1407], ["Mg", "6c", 0, 0, 0.3336], ["Zn", "3b", 0, 0, 0.5], ["Zn", "18h", 0.1645, 0.8355, 0.2473]], "relaxed_in": "r²SCAN", "starting_structure": "a calculated one from the Alexandria database"}, "values": {"sites": {"Ca1": {"Vzz_1e21_V_per_m2": 0.74, "asymmetry": 0.0, "isotope": "43Ca", "quadrupole_coupling_size_MHz": 0.731, "highest_NQR_line_MHz": 0.157}, "Ca2": {"Vzz_1e21_V_per_m2": 0.39, "asymmetry": 0.0, "isotope": "43Ca", "quadrupole_coupling_size_MHz": 0.388, "highest_NQR_line_MHz": 0.083}, "Mg": {"Vzz_1e21_V_per_m2": -0.49, "asymmetry": 0.0, "isotope": "25Mg", "quadrupole_coupling_size_MHz": 2.33, "highest_NQR_line_MHz": 0.7}, "Zn1": {"Vzz_1e21_V_per_m2": 0.33, "asymmetry": 0.0, "Vzz_axis": "along c", "isotope": "67Zn", "quadrupole_coupling_size_MHz": 0.98, "highest_NQR_line_MHz": 0.294}, "Zn2": {"Vzz_1e21_V_per_m2": -1.0, "asymmetry": 0.25, "Vzz_axis": "at 32° to its shortest bond (to Zn)", "isotope": "67Zn", "quadrupole_coupling_size_MHz": 2.95, "highest_NQR_line_MHz": 0.875}}}, "ground_state": {"method": "r²SCAN", "program": "dft", "energy_above_hull_meV_per_atom": 24, "magnetic_order": "none"}, "notes_on_the_results": {"notes": ["At Zn2, a coarser mesh of k-points changes the gradient by 14%.", "At Ca1, Ca2 and Mg, a coarser mesh of k-points may change the gradient by up to a quarter, or by 0.04 × 10²¹ V/m² where it is small."]}, "run_times": {"this_property": ["r²SCAN single point with electric field gradients (12 atoms, 864 k-points): 13 s on 16 vCPUs (AMD EPYC).", "r²SCAN single point with electric field gradients (12 atoms, 392 k-points): 18 s on 4 vCPUs (AMD EPYC).", "Together these used 4.7 vCPU-minutes."]}}